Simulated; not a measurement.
{"formula": "InAlI4", "space_group": "P2_1/m", "property": "refractive index and optical absorption", "method": {"name": "r²SCAN+rVV10 by independent particles, moved to HSE06's gap, without excitons, local fields, phonons or spin–orbit coupling", "program": "dft", "known_error": "In our tests on 54 crystals with direct gaps over 1.2 eV, it missed the refractive index measured below the gap by 3% on average, while Abbe numbers were about a quarter too high, and absorption near the edge was often only half the measured."}, "notes": ["If p, d or f levels of I form a band edge, spin–orbit coupling mixes them, which can brighten a weak or forbidden transition, though not one that parity forbids, and can shrink the spread between polarisations.", "The onsets share the error of HSE06's gap. In our tests on 31 oxides and halides of Zn, Cd, Ga, In, Ge, Sn or Sb, HSE06's gap was nearly always narrower than the measured one, by 0.55 eV on average.", "Coordinates of k are in the reciprocal axes of the conventional cell.", "The remaining notes are on the crystal's structure and ground state.", "The gap of a halide in r²SCAN+rVV10 is typically 25 to 35% too narrow, by our tests.", "With spin–orbit coupling a gap in r²SCAN+rVV10 is usually too narrow, so it needn't be nearer the real one than the gap without."], "caution": "Some of these results are doubtful; see the notes after them.", "values": {"refractive_index_at_long_wavelengths": 2.14, "electronic_permittivity": 4.59, "refractive_index_at_589_nm": 2.25, "refractive_index_at_589_nm_by_polarisation": {"at 31° from c": 2.21, "at 25° from a": 2.25, "along b": 2.28}, "birefringence_at_long_wavelengths": 0.056, "birefringence_at_589_nm": 0.067, "abbe_number": 14, "onset_of_direct_absorption_at_1_per_μm_eV": 3.83, "onset_above_band_gap_eV": 0.37, "onset_of_direct_absorption_at_10_per_μm_eV": 4.08, "direct_absorption_at_589_nm_per_μm": 0, "efficiency_of_an_ideal_solar_cell_0.5_μm_thick_by_direct_absorption_percent": 0.3}, "structure": {"cell": {"a": 7.081, "b": 11.661, "c": 12.005, "beta": 96.15}, "sites": [["In", "4f", 0.0924, 0.0186, 0.2985], ["Al", "2e", 0.0675, 0.25, 0.0272], ["Al", "2e", 0.2777, 0.25, 0.5572], ["I", "2e", 0.3993, 0.25, 0.3631], ["I", "2e", 0.8271, 0.25, 0.1719], ["I", "2e", 0.8826, 0.25, 0.8333], ["I", "2e", 0.9169, 0.25, 0.5117], ["I", "4f", 0.2741, 0.0718, 0.0525], ["I", "4f", 0.3873, 0.0693, 0.6633]], "relaxed_in": "r²SCAN+rVV10", "starting_structure": "a calculated one from the Materials Project"}, "ground_state": {"method": "r²SCAN+rVV10", "program": "dft", "energy_above_hull_meV_per_atom": 0, "magnetic_order": "none"}, "notes_on_the_results": {"notes": ["Every transition is moved up by 0.44 eV, which makes the least direct gap 3.45 eV, as in HSE06. That is also its band gap.", "The transition across r²SCAN+rVV10's least direct gap, at the zone-boundary point k = (0.5, 0, 0), is forbidden or nearly so: its Kane energy 2|p|²/m is under 0.01 eV. The first transition at that point whose mean Kane energy is 1 eV or more lies 0.60 eV higher.", "Direct absorption that is under 1 per μm, but can still matter in a thick piece, begins at the least direct gap of 3.45 eV.", "Some polarisation reaches 1 per μm at 3.81 eV, and at 3.96 eV all of them do, a spread of 0.15 eV. The first polarisation lies at 33° from a and the last at 39° from c, 78° apart.", "Up to 10 eV, the mean ε₂, smoothed by 0.1 eV, has a peak of 8.2 at 5.3 eV.", "Spin–orbit coupling, which is left out, narrows the least direct gap by 0.12 eV, and may move the onsets by as much.", "The remaining notes are on the crystal's structure and ground state.", "The ground state's band edges weren't searched for again with spin–orbit coupling, so its gap with that may be too wide."]}, "run_times": {"this_property": ["HSE06 single point with band energies (24 atoms, 6 k-points, bands at 8 k-points): 28 s on 32 vCPUs (AMD EPYC).", "r²SCAN+rVV10 single point with independent-particle optics (24 atoms, 20 k-points, 331 bands, k·p interpolation between the k-points): 85 s on 16 vCPUs (AMD EPYC).", "r²SCAN+rVV10 single point with independent-particle optics (24 atoms, 20 k-points, 1 k-point for the optics, 63 empty bands): 41 s on 16 vCPUs (Intel Xeon).", "Together these used 49 vCPU-minutes."]}}